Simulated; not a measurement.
{"formula": "Li4Sr3Sb4", "space_group": "Immm", "property": "plasma frequency and Fermi velocity", "method": {"name": "r²SCAN+rVV10", "program": "The DFT code and BoltzTraP2 26.3.1", "known_error": "In our tests on 28 metals, its plasma frequencies missed the measured ones by 13% in the median and were mostly too high, most of all in the magnets Fe and FeSn, at 1.7 and 2.6 times the measured."}, "notes": ["BoltzTraP2 interpolated the bands from 408 irreducible k-points. The sums over the Fermi surface are at 300 K, without spin–orbit coupling. The plasma frequency is Drude's, unscreened. All electrons are taken to have one mean free path λ, which isn't calculated. Correlations that make electrons heavier are left out."], "caution": "Some of these results are doubtful; see the notes after them.", "values": {"plasma_frequency_eV": 1.09, "rms_fermi_velocity_1e5_m_per_s": 3.53, "resistivity_times_mean_free_path_1e-16_ohm_m2": 158, "lowest_plasma_frequency_eV": 0.37, "highest_plasma_frequency_eV": 1.59, "resistivity_times_mean_free_path_along_best_axis_1e-16_ohm_m2": 79.7, "resistivity_times_mean_free_path_along_worst_axis_1e-16_ohm_m2": 958}, "structure": {"cell": {"a": 4.808, "b": 7.471, "c": 15.8}, "sites": [["Li", "8l", 0, 0.3065, 0.3241], ["Sr", "2a", 0, 0, 0], ["Sr", "4j", 0.5, 0, 0.3694], ["Sb", "4h", 0, 0.1904, 0.5], ["Sb", "4i", 0, 0, 0.2134]], "relaxed_in": "r²SCAN+rVV10", "starting_structure": "a measured one from the Crystallography Open Database"}, "ground_state": {"method": "r²SCAN+rVV10", "program": "dft", "energy_above_hull_meV_per_atom": 0, "magnetic_order": "none"}, "notes_on_the_results": {"notes": ["The plasma frequency is 1.59 eV along b, 0.93 along a and 0.37 along c, with a root mean square of 1.09. On their own k-mesh, these sums have 0.094 states per eV and atom at the Fermi level.", "The resistivity times λ is 79.7 × 10⁻¹⁶ Ω m² along b, 187 along a and 958 along c, with a harmonic mean of 158.", "In this method it has few carriers, whose number rests on a slight overlap of the bands, so these figures are only rough."]}, "run_times": {"this_property": ["r²SCAN+rVV10 single point with band energies, 5 runs (11 atoms, 160 k-points): from 12 s (bands at 65 k-points) to 21 s (bands at 159 k-points) on 16 vCPUs (AMD EPYC), summing to 80 s.", "BoltzTraP2, band interpolation and Boltzmann transport, 3 runs (11 atoms, 4 bands): from 3 s (65 irreducible k-points) to 4 s (408 irreducible k-points) on 4 vCPUs (AMD EPYC), summing to 10 s.", "Together these used 22 vCPU-minutes."]}}